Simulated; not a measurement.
{"material": "Pbcn W₂C(101) on Fm-3m Ca(111)", "family": "joints between two conductors", "design": {"substrate": "Ca", "film": "W2C", "fit": 1}, "method": "One abrupt interface between two stoichiometric slabs in vacuum, at 0 K, with the film strained to the substrate. Indices are on the axes of each space group's standard setting. Each crystal was relaxed beforehand in r²SCAN+rVV10 in VASP. The learned potential PET-MAD ranked its faces and endings, and with D3 chose the arrangement, and but for magnetic metals and some other magnets set the film's thinning and inner displacements and each slab's far face, which DFT holds as they are. r²SCAN+rVV10 in our DFT code (PAW, 480 eV, dipole correction) relaxed up to 6 Å on each side of the interface, and the same atoms of each slab alone, for up to three pairs of endings. The values are those of the pair with the highest work of separation less the cost of its two cuts, which is the potential's less what the bare slabs gain in DFT.", "check_against_measurements": {"summary": "The works were compared with published values for 30 pairs. The 6 pairs of solid elements, whose values rest on estimated surface energies, were 0.27 J/m² off (root mean square), but the 24 of a metal on a carbide, nitride or boride, mostly measured as liquid drops and then raised by 28% (the median by which the solid metals' calculated surface energies exceed their liquids' measured surface tensions), were 1.3 J/m² too high on average, and their differences hardly beat predicting none (1.15 against 1.26 J/m²). The work functions of 41 faces, nearly all of elements, were 0.31 eV off, and 0.11 eV too low on average. Works between other compounds, and the distance, are unchecked. About a fifth of the library was added after this comparison: most of its magnets, ordered alloys and semimetals, every crystal of over 24 atoms, and those with Pr, Nd or a noble gas.", "properties": {"work of separation": {"bar": "missed, with an error in a change of 1.18 J/m², against a bar of 0.45 and 1.44 for predicting no change", "least_change_taken_as_resolved": "1.45 J/m²"}, "contact potential": {"bar": "missed, with an error in a change of 0.41 eV, against a bar of 0.30 and 0.82 for predicting no change", "least_change_taken_as_resolved": "0.45 eV"}}}, "warnings": ["Nothing tests how far the two crystals would react in time, or whether this interface could be grown. Other faces, endings or oxygen contents can give very different values."], "caution": "Some of these results are doubtful; see the notes after them.", "substrate": {"formula": "Ca", "space_group": "Fm-3m", "lattice_lengths_A": [5.555, 5.555, 5.555], "face": "(111)", "cells_in_the_ending": 1, "outer_planes_before_relaxing": "Ca, Ca at 3.2 Å", "bare_work_function_eV": 3.12}, "film": {"formula": "W2C", "space_group": "Pbcn", "lattice_lengths_A": [4.705, 6.063, 5.194], "face": "(101)", "cells_in_the_ending": 1, "outer_planes_before_relaxing": "W, W₂ at 1.2 Å, WC₂ at 1.5 Å, W at 1.7 Å (the cut goes through a plane of W₂, and leaves it partly filled, with W)", "on_the_relaxed_bare_face": "each element's outermost atom lies at a depth of 0.0 Å for W and 0.6 Å for C", "note": "The lattice lengths are the unstrained crystal's, and the bare levels the strained film's.", "bare_work_function_eV": 4.27}, "fit": "2 cells of W₂C(101) on 6 of Ca(111), with [10-1] along [1-21], in 80.2 Å² and 108 atoms; the film is strained by −2.8% and −2.9% in the plane and +2.7% along its normal", "values": {"work_of_separation_J_per_m2": 2.65, "shortest_distance_across_A": 2.48, "contact_potential_eV": 1.15}, "standard_errors": {"work_of_separation_J_per_m2": 0.05, "contact_potential_eV": 0.19, "shortest_distance_across_A": 0.05}, "definitions": {"work_of_separation_J_per_m2": "The energy to part the interface into two relaxed slabs, with the film still strained.", "shortest_distance_across_A": "The shortest distance between an atom of the substrate and one of the film.", "contact_potential_eV": "The film's work function less the substrate's, on the bare faces that join.", "standard_errors": "Rough allowances for tied endings, a field in a slab, charge in r²SCAN's bands or a semimetal's gap on the k-mesh. They aren't statistical, and leave out the method's own error."}, "search": ["the learned potential PET-MAD, with D3's dispersion, relaxed 48 placings of 3 pairs of endings, and has a work of separation of 2.67 J/m² for this one", "W₂C ends, before relaxing and in one cell of its face, in W, W₂ at 1.2 Å, WC₂ at 1.5 Å, W at 1.7 Å (the cut goes through a plane of W₂, and leaves it partly filled, with W)"], "other_endings": ["in the same DFT with W₂C ending in W₂, WC₂ at 0.4 Å, W at 0.6 Å, W₂ at 1.8 Å, which ranks 0.01 J/m² behind: contact potential +1.52 eV and work of separation 2.56 J/m², with a bare work function of 4.64 eV for W₂C and C–Ca nearest across (its joined cell's furthest atom, of Ca, moved 0.72 Å)", "in the same DFT with W₂C ending in WC₂, W₂ at 0.5 Å, W₂ at 1.7 Å, WC₂ at 2.1 Å (the cut goes through a plane of W₂C₂, and leaves it partly filled, with WC₂), which ranks 0.07 J/m² behind: contact potential +1.45 eV and work of separation 2.61 J/m², with a bare work function of 4.57 eV for W₂C and C–Ca nearest across (its joined cell's furthest atom, of Ca, moved 1.46 Å; less sure, for a rearranged joined cell)", "another pair of endings ties with the first, in this ranking or in the potential's alone, so its values could have come first"], "bonding": "shortest distance across 2.48 Å (C–Ca, the film's atom first); contacts within 1.17 times their covalent radii and 0.7 Å of both atoms' shortest: C–Ca 5.0 per nm² at 2.48–2.70 Å, W–Ca 22.5 per nm² at 3.06–3.29 Å", "structure": {"cell_A": [[0.0, 6.803, 0.0], [-11.784, 0.0, 0.0], [0.0, 0.0, 36.0]], "symbols": "Ca Ca Ca Ca Ca Ca Ca Ca Ca Ca Ca Ca Ca Ca Ca Ca Ca Ca Ca Ca Ca Ca Ca Ca W C C W W W W C C W W W W C C W W W W C C W W W W C C W W W W C C W W W W C C W W W W C C W W W W C C W W W W C C W W W W C C W W W W C C W W W W C C W W W W C C W W W", "substrate_atoms": 24, "positions_from_the_learned_potential_A": [[-9.82, 3.41, 6.54], [-5.89, 1.14, 9.68], [-7.88, 2.34, 12.81], [-6.97, 0.54, 16.1], [-0.0, 0.01, 6.54], [-7.85, 4.54, 9.68], [-9.83, 5.92, 13.05], [-9.67, 3.95, 15.95], [-5.89, 3.41, 6.54], [-1.96, 1.14, 9.68], [-3.93, 1.97, 13.64], [-3.81, 5.1, 15.73], [-7.86, 0.01, 6.54], [-3.93, 4.54, 9.68], [-5.96, 5.59, 12.72], [-6.55, 3.74, 16.21], [-1.97, 3.41, 6.54], [-9.82, 1.14, 9.68], [-11.73, 2.33, 12.84], [-0.96, 0.57, 16.14], [-3.93, 0.01, 6.54], [-11.78, 4.54, 9.68], [-1.88, 5.59, 12.69], [-0.99, 3.76, 16.19], [-2.36, 0.38, 29.25], [-3.77, 1.78, 29.46], [-2.25, 5.18, 29.31], [-2.36, 3.24, 28.88], [-5.16, 3.04, 28.74], [-3.87, 5.22, 27.78], [-6.79, 5.31, 27.64], [-5.3, 6.66, 27.57], [-6.81, 3.26, 27.43], [-6.81, 1.2, 27.23], [-3.87, 1.27, 27.24], [-5.33, 3.41, 25.97], [-2.37, 3.45, 25.92], [-3.88, 4.84, 25.69], [-2.37, 1.41, 25.69], [-2.34, 6.19, 25.39], [-5.3, 6.28, 25.35], [-3.84, 1.55, 24.19], [-6.8, 1.61, 24.16], [-5.29, 2.98, 23.88], [-6.81, 6.38, 23.88], [-6.8, 4.35, 23.6], [-3.84, 4.41, 23.58], [-5.31, 6.5, 22.43], [-2.35, 6.58, 22.36], [-3.88, 1.14, 22.1], [-2.37, 4.54, 22.09], [-2.35, 2.51, 21.8], [-5.33, 2.58, 21.76], [-3.87, 4.64, 20.59], [-6.81, 4.7, 20.58], [-5.31, 6.1, 20.35], [-6.78, 2.67, 20.25], [-6.89, 0.63, 20.06], [-3.82, 0.72, 20.03], [-5.21, 2.74, 18.77], [-2.41, 2.9, 18.86], [-3.91, 4.28, 18.29], [-2.31, 0.9, 18.37], [-2.32, 5.66, 18.41], [-5.25, 5.84, 18.28], [-4.0, 1.07, 17.21], [-8.25, 0.38, 29.25], [-9.66, 1.78, 29.46], [-8.14, 5.18, 29.31], [-8.25, 3.24, 28.88], [-11.05, 3.04, 28.74], [-9.76, 5.22, 27.78], [-0.9, 5.31, 27.64], [-11.19, 6.66, 27.57], [-0.92, 3.26, 27.43], [-0.92, 1.2, 27.23], [-9.76, 1.27, 27.24], [-11.23, 3.41, 25.97], [-8.27, 3.45, 25.92], [-9.77, 4.84, 25.69], [-8.26, 1.41, 25.69], [-8.23, 6.19, 25.39], [-11.19, 6.28, 25.35], [-9.73, 1.55, 24.19], [-0.91, 1.61, 24.16], [-11.18, 2.98, 23.88], [-0.92, 6.38, 23.88], [-0.91, 4.35, 23.6], [-9.73, 4.41, 23.58], [-11.21, 6.49, 22.42], [-8.25, 6.57, 22.36], [-9.78, 1.14, 22.1], [-8.26, 4.53, 22.08], [-8.25, 2.49, 21.8], [-11.22, 2.57, 21.75], [-9.76, 4.61, 20.6], [-0.93, 4.71, 20.59], [-11.2, 6.08, 20.33], [-0.87, 2.69, 20.23], [-0.97, 0.65, 20.05], [-9.71, 0.68, 20.03], [-11.1, 2.65, 18.69], [-8.3, 2.83, 18.83], [-9.8, 4.22, 18.41], [-8.21, 0.83, 18.37], [-8.2, 5.59, 18.4], [-11.14, 5.75, 18.27], [-9.89, 0.93, 17.2]], "relaxed_positions_A": [[-9.82, 3.41, 6.54], [-5.89, 1.14, 9.68], [-7.87, 2.39, 12.8], [-6.97, 0.53, 16.1], [-0.0, 0.01, 6.54], [-7.85, 4.54, 9.68], [-9.84, 5.95, 13.11], [-9.64, 3.89, 15.95], [-5.89, 3.41, 6.54], [-1.96, 1.14, 9.68], [-3.91, 2.04, 13.53], [-3.78, 5.09, 15.72], [-7.86, 0.01, 6.54], [-3.93, 4.54, 9.68], [-5.94, 5.62, 12.73], [-6.53, 3.74, 16.21], [-1.97, 3.41, 6.54], [-9.82, 1.14, 9.68], [-11.75, 2.38, 12.83], [-0.97, 0.64, 16.18], [-3.93, 0.01, 6.54], [-11.78, 4.54, 9.68], [-1.89, 5.63, 12.68], [-0.92, 3.88, 16.18], [-2.37, 0.35, 29.25], [-3.78, 1.75, 29.46], [-2.26, 5.15, 29.31], [-2.37, 3.2, 28.88], [-5.17, 3.0, 28.74], [-3.88, 5.19, 27.78], [-6.81, 5.27, 27.64], [-5.31, 6.63, 27.57], [-6.82, 3.23, 27.44], [-6.83, 1.17, 27.23], [-3.88, 1.24, 27.24], [-5.35, 3.37, 25.97], [-2.39, 3.41, 25.92], [-3.89, 4.81, 25.7], [-2.38, 1.38, 25.69], [-2.35, 6.16, 25.39], [-5.31, 6.24, 25.35], [-3.85, 1.52, 24.19], [-6.81, 1.58, 24.16], [-5.3, 2.95, 23.88], [-6.82, 6.35, 23.88], [-6.81, 4.32, 23.6], [-3.85, 4.38, 23.58], [-5.32, 6.48, 22.43], [-2.34, 6.55, 22.36], [-3.87, 1.12, 22.12], [-2.38, 4.51, 22.08], [-2.34, 2.47, 21.79], [-5.32, 2.55, 21.77], [-3.88, 4.6, 20.59], [-6.83, 4.68, 20.6], [-5.31, 6.06, 20.36], [-6.78, 2.65, 20.26], [-6.89, 0.6, 20.07], [-3.84, 0.69, 20.04], [-5.22, 2.74, 18.81], [-2.39, 2.87, 18.85], [-3.91, 4.24, 18.28], [-2.32, 0.87, 18.37], [-2.32, 5.62, 18.42], [-5.26, 5.78, 18.32], [-4.06, 1.02, 17.27], [-8.26, 0.35, 29.25], [-9.67, 1.75, 29.46], [-8.15, 5.15, 29.31], [-8.26, 3.2, 28.88], [-11.06, 3.0, 28.74], [-9.77, 5.19, 27.78], [-0.92, 5.27, 27.64], [-11.2, 6.63, 27.57], [-0.93, 3.23, 27.44], [-0.93, 1.17, 27.23], [-9.77, 1.24, 27.24], [-11.24, 3.37, 25.97], [-8.28, 3.41, 25.92], [-9.78, 4.81, 25.7], [-8.27, 1.38, 25.69], [-8.25, 6.16, 25.39], [-11.21, 6.24, 25.35], [-9.74, 1.52, 24.19], [-0.92, 1.58, 24.16], [-11.19, 2.95, 23.88], [-0.93, 6.35, 23.88], [-0.92, 4.32, 23.6], [-9.74, 4.38, 23.58], [-11.21, 6.47, 22.41], [-8.24, 6.54, 22.36], [-9.77, 1.11, 22.11], [-8.27, 4.51, 22.09], [-8.24, 2.47, 21.8], [-11.22, 2.55, 21.77], [-9.77, 4.58, 20.59], [-0.94, 4.69, 20.6], [-11.2, 6.06, 20.34], [-0.88, 2.66, 20.25], [-1.0, 0.62, 20.06], [-9.72, 0.67, 20.03], [-11.13, 2.68, 18.74], [-8.25, 2.82, 18.82], [-9.8, 4.21, 18.41], [-8.19, 0.8, 18.37], [-8.2, 5.55, 18.41], [-11.15, 5.73, 18.3], [-9.9, 0.91, 17.27]], "largest_force_eV_per_A": 0.057}, "notes_on_the_results": {"warnings": ["The joined cell has rearranged, moving an atom of Ca in Ca by 1.8 Å, and another search could end elsewhere.", "In the joined cell, through much of the slab of Ca, some distances between neighbours have changed by about 0.3 Å beyond any strain, so it may no longer have the structure that is named."]}, "run_times": ["structure search with the learned potential PET-MAD and D3 (108 atoms): 238 s on 16 vCPUs (AMD EPYC).", "r²SCAN+rVV10 relaxation of a slab in our DFT code, 6 runs (84 to 108 atoms): 161 to 850 s each on 16 vCPUs (Intel Xeon).", "r²SCAN+rVV10 single point of a slab in our DFT code, 6 runs (84 to 108 atoms): 126 to 440 s each on 16 vCPUs (Intel Xeon).", "r²SCAN+rVV10 relaxation of a slab in our DFT code (24 atoms): 62 s on 16 vCPUs (Intel Xeon).", "r²SCAN+rVV10 single point of a slab in our DFT code (24 atoms): 104 s on 16 vCPUs (Intel Xeon)."]}